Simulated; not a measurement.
{"formula": "C22H28Cd2Cl2N4O6", "space_group": "P-1", "property": "orbital make-up of the electronic states", "method": {"name": "r²SCAN+rVV10, with Löwdin's projections of the states", "program": "our DFT code", "known_error": "In our tests on 61 crystals, our DFT code and VASP agreed within 0.05 eV on a centre and 1 point on a share nine times in ten, but another choice of orbitals often changes a share by 10 to 60% of itself, and typically moves a centre by 0.1 eV, or by 0.3 for an early metal's d and 0.7 for a metal's p."}, "notes": ["Our DFT code projects the states on free atoms' orbitals, made orthogonal by Löwdin's method, and our own script averages over energy, so counts and shares are approximate.", "A shell's centre is the mean energy of the middle 80% of its filled states, over all its element's atoms, and its marks are the means around their 10% and 90% points. Its count includes its share of the bonds, so a formally empty shell has one too.", "In our tests against measurement (in arXiv:1505.05245 and arXiv:2007.11150), r²SCAN put the d states of Zn and Cd 1.6 to 3.2 eV too high.", "Energies are from the valence-band top, and states are counted down to −12 eV, or −17 for Cd 4d. A shell may have gaps between its marks, so its centre is a mean and needn't be a level. Weight in a distant band can pull a mark far out, and the centre too.", "The shares of the highest filled and the lowest empty state are means over any states that are degenerate with them. Those within 0.3 eV can differ, since a flatter band nearby can outweigh that state.", "The rest of the states lies in shells that aren't named, such as most elements' outer s, or in no orbital, as between the atoms. Most metals' empty p shells aren't projected on, so their neighbours' counts and shares take in part of that weight.", "The remaining notes are on the crystal's structure and ground state.", "The gap in r²SCAN+rVV10 is typically 20 to 30% too narrow, by our tests."], "caution": "Some of these results are doubtful; see the notes after them.", "values": {"filled_shells": {"N 2p": {"electrons_per_atom": 3.7, "centre_eV": -5.17, "lower_mark_eV": -10.1, "upper_mark_eV": -1.2}, "H 1s": {"electrons_per_atom": 0.7, "centre_eV": -5.58, "lower_mark_eV": -10.5, "upper_mark_eV": -2.7}, "Cd 4d": {"electrons_per_atom": 10.0, "centre_eV": -6.58, "lower_mark_eV": -7.2, "upper_mark_eV": -5.1}, "C 2p": {"electrons_per_atom": 2.7, "centre_eV": -4.79, "lower_mark_eV": -8.7, "upper_mark_eV": -1.0}, "O 2p": {"electrons_per_atom": 4.8, "centre_eV": -3.49, "lower_mark_eV": -7.6, "upper_mark_eV": -0.8}, "Cl 3p": {"electrons_per_atom": 5.7, "centre_eV": -1.56, "lower_mark_eV": -3.4, "upper_mark_eV": -0.8}}, "shares_within_0.3_eV_of_the_valence_band_top_percent": {"C 2p": 82, "N 2p": 13, "O 2p": 2, "H 1s": 1, "Cl 3p": 1, "the rest": 1}, "shares_within_0.3_eV_of_the_conduction_band_bottom_percent": {"C 2p": 78, "N 2p": 14, "H 1s": 2, "the rest": 6}, "shares_of_the_highest_filled_state_percent": {"C 2p": 84, "N 2p": 10, "O 2p": 3, "H 1s": 1, "Cl 3p": 1, "the rest": 1}, "shares_of_the_lowest_empty_state_percent": {"C 2p": 78, "N 2p": 13, "H 1s": 2, "the rest": 6}}, "structure": {"cell": {"a": 7.177, "b": 9.408, "c": 10.245, "alpha": 98.9, "beta": 98.25, "gamma": 90.66}, "sites": [["N", "2i", 0.0175, 0.1849, 0.3071], ["N", "2i", 0.1966, 0.2566, 0.5023], ["H", "2i", 0.0556, 0.6429, 0.1957], ["H", "2i", 0.0545, 0.9215, 0.3689], ["H", "2i", 0.0687, 0.6116, 0.8697], ["H", "2i", 0.2123, 0.9789, 0.519], ["H", "2i", 0.2531, 0.7214, 0.4109], ["H", "2i", 0.251, 0.2458, 0.5988], ["H", "2i", 0.334, 0.5521, 0.5735], ["H", "2i", 0.3829, 0.8154, 0.6358], ["H", "2i", 0.36, 0.4323, 0.8526], ["H", "2i", 0.4181, 0.2695, 0.2898], ["H", "2i", 0.4404, 0.6263, 0.0482], ["H", "2i", 0.5418, 0.3465, 0.7749], ["H", "2i", 0.4304, 0.0781, 0.259], ["H", "2i", 0.4849, 0.8188, 0.9165], ["Cd", "2i", 0.1459, 0.963, 0.8677], ["C", "2i", 0.0167, 0.4248, 0.2262], ["C", "2i", 0.0627, 0.33, 0.3166], ["C", "2i", 0.0865, 0.5656, 0.2634], ["C", "2i", 0.0816, 0.0022, 0.4586], ["C", "2i", 0.0997, 0.146, 0.4198], ["C", "2i", 0.1758, 0.3768, 0.4406], ["C", "2i", 0.2002, 0.6106, 0.3868], ["C", "2i", 0.247, 0.5173, 0.4781], ["C", "2i", 0.359, 0.2069, 0.8495], ["C", "2i", 0.4635, 0.3481, 0.8586], ["C", "2i", 0.4878, 0.8202, 0.7248], ["O", "2i", 0.2711, 0.1475, 0.7389], ["O", "2i", 0.3552, 0.1512, 0.9545], ["O", "2i", 0.3897, 0.8081, 0.8344], ["Cl", "2i", 0.1417, 0.8746, 0.0927]], "relaxed_in": "r²SCAN+rVV10", "starting_structure": "a measured one from the Crystallography Open Database"}, "ground_state": {"method": "r²SCAN+rVV10", "program": "our DFT code", "energy_above_hull_meV_per_atom": 135, "magnetic_order": "none"}, "notes_on_the_results": {"notes": ["What a shell has below the lowest energy that is counted, as in the 2s bands of N, O and F, is left out, so its count can be short. That limit may run through a band here, so the marks and centres of N 2p and H 1s may depend on it.", "The remaining notes are on the crystal's structure and ground state.", "Its volume ends 6% smaller than in the measured structure from which it began. The calculation leaves out thermal and zero-point expansion."]}, "run_times": {"this_property": ["Our DFT code, r²SCAN+rVV10 single point with density of states (64 atoms, 36 k-points, 288-point k-mesh for the density of states): 2.6 min on 16 vCPUs (AMD EPYC)."]}}